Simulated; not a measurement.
{"formula": "Ag5VS4Br2", "space_group": "Amm2", "property": "effective masses", "method": {"name": "r²SCAN without spin–orbit coupling or phonons, as the bare bands' conductivity masses, averaged over each edge's carriers at 300 K", "program": "The DFT code and BoltzTraP2 26.3.1"}, "notes": ["A carrier's mass is the harmonic mean over directions.", "The distance to the next band is the least at one k-point, among the states within 0.1 eV of the edge.", "Coordinates of k are in the reciprocal axes of the conventional cell.", "The remaining notes are on the crystal's structure and ground state.", "r²SCAN puts Cu's and Ag's filled d levels too high, so such a compound's gap is typically 0.6 to 1.1 eV too narrow, and can close."], "caution": "Some of these results are doubtful; see the notes after them.", "values": {"electron_mass_mₑ": 0.55, "electron_masses_by_direction_mₑ": {"along b": 0.26, "along c": 0.88, "along a": 2.4}, "electron_density_of_states_mass_mₑ": 0.73, "effective_density_of_conduction_states_at_300_K_per_cm3": 1.6e+19, "conduction_bottom_at": "zone-boundary point k = (0, 1, 0)", "distance_to_the_next_conduction_band_eV": 0.29, "hole_mass_mₑ": 0.76, "hole_masses_by_direction_mₑ": {"along b": 0.33, "along a": 1.7, "along c": 2.9}, "hole_density_of_states_mass_mₑ": 1.8, "effective_density_of_valence_states_at_300_K_per_cm3": 6.3e+19, "valence_top_at": "zone-boundary point k = (0, 1, 0)", "distance_to_the_next_valence_band_eV": 0.07}, "structure": {"cell": {"a": 7.491, "b": 11.426, "c": 6.351}, "sites": [["Ag", "2a", 0, 0, 0], ["Ag", "8f", 0.2985, 0.1797, 0.4665], ["V", "2b", 0.5, 0, 0.0386], ["S", "4c", 0.2649, 0, 0.2402], ["S", "4e", 0.5, 0.1532, 0.8345], ["Br", "4d", 0, 0.1758, 0.7115]], "relaxed_in": "r²SCAN", "starting_structure": "a calculated one, made by putting other elements into a structure from the Materials Project or the Crystallography Open Database and relaxing it with the learned potential PET-OMat"}, "ground_state": {"method": "r²SCAN", "program": "dft", "energy_above_hull_meV_per_atom": 17, "magnetic_order": "none"}, "notes_on_the_results": {"notes": ["The gap of these bands, 0.61 eV, is well under HSE06's with spin–orbit coupling, 1.18, so a light band's mass is probably too light."], "on_the_method": {"known_error": "These bands' gap is far from HSE06's, which our tests don't cover, and a light band's mass can then be off by a factor of two or more."}}, "run_times": {"this_property": ["r²SCAN single point with band energies, 2 runs (12 atoms, 90 k-points): 18 s (bands at 1 k-point) and 28 s (bands at 51 k-points) on 4 vCPUs (AMD EPYC).", "r²SCAN single point with band energies, 5 runs (12 atoms, 90 k-points): from 17 s (bands at 106 k-points) to 38 s (bands at 320 k-points) on 16 vCPUs, summing to 2.5 min.", "BoltzTraP2, band interpolation and Boltzmann transport (12 atoms, 5 bands, 647 irreducible k-points): 17 s on 4 vCPUs (AMD EPYC).", "Together these used 44 vCPU-minutes."]}}